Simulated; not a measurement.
{"formula": "Eu(SeO3)Cl", "space_group": "Pnma", "property": "magnetic ordering temperature, exchange couplings and magnons", "method": {"name": "r²SCAN+U (U = 5.4 eV on Eu) linear response, with a classical Monte Carlo", "program": "The DFT code and UppASD 6.0.2", "known_error": "Our tests had too few crystals with such spins to give its error."}, "notes": ["These values belong to the calculated collinear order, which may well not be the real one, and another order would have others.", "The spins are turned slightly, with all the electrons free to relax, and the energy is mapped on E = −Σ J e·e over pairs of unit vectors, so a positive J favours parallel spins.", "The response is on a k-mesh of 24 points, with 492 empty bands and a smearing of 0.05 eV.", "The Curie–Weiss temperature is much rougher than an ordering temperature, and can have the wrong sign where couplings compete.", "With the same couplings, quantum spins S would have mean-field and Curie–Weiss temperatures (S + 1)/S times as large as these classical ones.", "The model leaves out the spins' dipolar energy, which matters where they order at a few kelvin.", "With a U the couplings and magnons may still be too strong. Classical spins order too low, which can hide that in the temperature.", "The remaining notes are on the crystal's structure and ground state.", "r²SCAN puts Eu's filled 4f levels too high, which narrows the gap of a compound of divalent Eu or closes it, and its volume can be 5% too small. It also binds trivalent Eu too weakly, by about 0.6 eV for each Eu atom beyond its usual error, in our test against measurement.", "Beside the open 4f shell of trivalent Ce, Eu or Yb, the gap in r²SCAN usually opens at the 4f levels, and was 4 to 8 times too narrow in our tests on five oxides.", "r²SCAN can choose the wrong magnetic order, or give one to a crystal that really has none."], "caution": "Some of these results are doubtful; see the notes after them.", "structure": {"cell": {"a": 7.311, "b": 7.104, "c": 8.96}, "sites": [["Eu", "4c", 0.1107, 0.25, 0.0402], ["Se", "4c", 0.2139, 0.25, 0.6345], ["Cl", "4c", 0.453, 0.25, 0.1794], ["O", "4c", 0.2567, 0.25, 0.8186], ["O", "8d", 0.1422, 0.5754, 0.0715]], "relaxed_in": "r²SCAN", "starting_structure": "a calculated one from the Materials Project"}, "values": {"neel_temperature_K": null}, "ground_state": {"method": "r²SCAN", "program": "dft", "energy_above_hull_meV_per_atom": 0, "magnetic_order": "antiferromagnetic", "kind_of_order_is_decided_in_this_method": false}, "notes_on_the_results": {"notes": ["None of the figures below is given as a value, since its Eu has the moment of the trivalent ion, whose real orbital moment cancels its spin, so that the real crystal may lack the model's spins on Eu.", "In this calculation it is an insulator. Its spins are Eu 5.99 μB, with what they induce around them.", "The chief couplings in meV, each with the first atom's number of such neighbours and how their spins lie: Eu–Eu +0.21 (1 at 3.97 Å, opposed), −0.20 (1 at 3.97 Å, parallel), −0.22 (2 at 5.24 Å, parallel), +0.01 (4 at 6.07 Å, half opposed), +0.02 (2 at 6.36 Å, opposed), −0.05 (2 at 7.10 Å, opposed).", "All of one atom's couplings add up to: Eu −0.81 meV. In such a sum each counts as positive where it favours this order. The model fades them out between 7 and 14 Å, and each sum is of the faded ones, though the chief couplings are given whole. Pairs that the crystal's symmetry relates have different couplings in this order, which no Heisenberg model on a rigid lattice would give. One cause may be that the order strains the cell, so that the pairs' lengths differ from those listed by up to 0.02 Å. The couplings are therefore averaged, and then add up to: Eu −0.37 meV. In the model, parallel spins lie 0.05 meV per spin above this order, with the structure held.", "Cooled in UppASD, the model ends in a spiral or canted state, 0.47 meV per spin below this order. In that state the Eu–Eu pairs at 5.24 Å that are parallel in this order have a mean cosine of −1.00, and the Eu–Eu pairs at 6.36 Å that are opposed in this order have a mean cosine of +1.00. That is for the averaged couplings. With those that were calculated, a small turn lowers this order's energy markedly, so a canted state or another order may lie lower.", "In a classical Monte Carlo (UppASD) the cooled state orders at 1.2 K, against 2.2 K in mean field. That state isn't the collinear order that was calculated. Couplings from small turns may not hold so far from the calculated order, so they suggest only that turning some spins would lower it. The Curie–Weiss temperature is −1.8 K.", "In our tests this response put near neighbours' couplings up to about 4 meV too far in favour of the order that it started from. With couplings as weak as these, that can decide whether the order is stable, and raise its temperature and its magnons' energies and speeds.", "The remaining notes are on the crystal's structure and ground state.", "Its Eu has a moment of about 6 μB, which marks it as trivalent, or nearly so. The real trivalent ion has no moment in its ground state, since its orbital moment, which is left out here, cancels its spin. r²SCAN also puts its one empty majority-spin 4f level at or just above the Fermi level, which closes any real gap or makes it far too narrow.", "The magnetic order is undecided, since the states that were compared may fill their orbitals differently.", "In its magnetic order, a distortion strains the crystal by up to 0.4% and shifts atoms by up to 0.03 Å, which is averaged out in the structure that is given."]}, "run_times": {"this_property": ["r²SCAN+U single point (48 atoms, 18 k-points, spin-polarised, light settings): 24 s on 16 vCPUs (AMD EPYC).", "r²SCAN+U single point with exchange couplings (48 atoms, 24 k-points, spin-polarised): 19 min on 32 vCPUs (AMD EPYC).", "UppASD, classical Heisenberg Monte Carlo temperature scan with the model's ground state (8 spins and 400 couplings per cell, supercells of some thousands of spins): 22 s on 16 vCPUs (Intel Xeon).", "Together these used 10 vCPU-hours."]}}